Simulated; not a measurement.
{"formula": "LaMgAu4Ga2", "space_group": "R-3m", "property": "Bader charges", "method": {"name": "r²SCAN, with Bader's analysis of the density", "program": "our DFT code", "known_error": "In our tests on over 100 crystals, our DFT code's and VASP's mean charges of an element differed by 0.01 e in the median, and by about 0.3 e at most, in perchlorates, where our DFT code's match a calculation with all the electrons."}, "notes": ["Sites are numbered by element in the order of the structure's list, and are given only where an element's atoms differ by 0.05 e or more.", "A Bader charge is not an oxidation state: in a salt it's usually smaller, and in an alloy it also counts how the atoms share the space.", "Our own script averages the atoms' charges, and gives any maximum of the density on a bond between two like atoms of a non-metal or metalloid to those atoms.", "Electrons between the atoms, as in an electride, count as an atom's unless the density has a maximum there.", "The values leave out spin–orbit coupling."], "structure": {"cell": {"a": 4.512, "c": 26.95}, "sites": [["La", "3a", 0, 0, 0], ["Mg", "3b", 0, 0, 0.5], ["Au", "6c", 0, 0, 0.1347], ["Au", "6c", 0, 0, 0.3983], ["Ga", "6c", 0, 0, 0.2421]], "relaxed_in": "r²SCAN", "starting_structure": "a calculated one from the Alexandria database"}, "values": {"mean_charges_e": {"La": 1.7, "Mg": 1.63, "Au": -1.04, "Ga": 0.42}, "charges_of_unlike_sites_e": {"Au1": -0.96, "Au2": -1.12}, "mean_basin_volumes_Å3": {"La": 21.6, "Mg": 5.3, "Au": 25.0, "Ga": 15.7}}, "ground_state": {"method": "r²SCAN", "program": "our DFT code", "energy_above_hull_meV_per_atom": 83, "magnetic_order": "none"}, "run_times": {"this_property": ["Our DFT code, r²SCAN single point with Bader charges (8 atoms, 722 k-points): 27 s on 4 vCPUs (AMD EPYC)."]}}